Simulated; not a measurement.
{"formula": "Ca3WO6", "space_group": "P2_1/c", "property": "relaxed structure and ground state", "method": {"name": "revPBE", "program": "dft", "in_general": "The crystal is relaxed with density functional theory in a plane-wave PAW code, using revPBE, a GGA functional, with spin. DFT starts from a learned potential's guess (PET-MAD or PET-OMat) where that lies near the starting structure, and from the starting structure too where the guess goes far. A few collinear magnetic orders are tried wherever a moment survives, and the relaxation keeps the starting symmetry unless such an order lowers it. All this is at 0 K, for perfectly ordered crystals, without zero-point energy, spin–orbit coupling, a Hubbard U or long-range dispersion forces."}, "structure": {"cell": {"a": 5.616, "b": 5.894, "c": 9.889, "beta": 124.49}, "sites": [["Ca", "2a", 0, 0, 0], ["Ca", "4e", 0.2262, 0.0549, 0.7417], ["W", "2d", 0.5, 0, 0.5], ["O", "4e", 0.1684, 0.1757, 0.4509], ["O", "4e", 0.2597, 0.7269, 0.427], ["O", "4e", 0.3914, 0.056, 0.277]], "relaxed_in": "revPBE", "starting_structure": "a measured one from the Crystallography Open Database", "before_relaxation": {"space_group": "P2_1/c", "cell": {"a": 5.552, "b": 5.81, "c": 9.728, "beta": 124.61}, "sites": [["Ca", "2a", 0, 0, 0], ["Ca", "4e", 0.2294, 0.0569, 0.7442], ["W", "2d", 0.5, 0, 0.5], ["O", "4e", 0.1676, 0.1755, 0.4505], ["O", "4e", 0.2641, 0.7248, 0.4306], ["O", "4e", 0.387, 0.0526, 0.2746]]}}, "values": {"volume_Å3_per_atom": 13.49, "density_g_per_cm3": 4.92, "formation_energy_eV_per_atom": -2.652, "band_gap_eV": 3.18, "least_direct_gap_eV": 3.41, "magnetic_order": "none"}, "measured": ["Measured at an unlisted temperature: a = 5.552 Å, b = 5.810 Å, c = 9.728 Å and β = 124.61° (Day et al., Journal of Solid State Chemistry, 2011; COD 1563081). The relaxed volume is 4.5% larger. In the measured cell, the relaxed fractional coordinates put every atom within 0.04 Å of its measured place."], "notes_on_the_results": {"notes": ["Relaxed Ca₃WO₆: space group P2_1/c, 20 atoms in the primitive cell, 13.49 Å³ per atom, 4.92 g/cm³", "Neighbours: Ca1 has 6 O (2 at 2.30 and 4 at 2.37 Å) [CaO₆ octahedron, angles 84 to 96°]. Ca2 has 8 O at 2.35 to 3.06 Å [1 more O at 3.43 Å]. W has 6 O (2 at 1.94, 2 at 1.95 and 2 at 1.96 Å) [WO₆ octahedron]. O1 has 1 W at 1.94 Å and 4 Ca (2 at 2.30 to 2.37 and 2 at 2.77 to 2.80 Å). O2 has 1 W at 1.96 Å and 4 Ca (3 at 2.37 to 2.59 and 1 at 3.06 Å). O3 has 1 W at 1.95 Å and 3 Ca (1 at 2.35, 1 at 2.37 and 1 at 2.42 Å). The shortest Ca–Ca distance is 3.28 Å and Ca–W 3.37 Å.", "Formation energy: −2.652 eV per atom, from fcc Ca (space group Fm-3m), bcc W (space group Im-3m) and O₂ molecules.", "Magnetism: no moments survive from a start with parallel spins.", "Band gap (revPBE): 3.18 eV, indirect, from the zone-boundary point k = (0.5, 0, 0) to Γ. The least direct gap is 3.41 eV, at Γ. Here k is in the reciprocal axes of the conventional cell."]}, "run_times": {"this_calculation": ["revPBE single point, 2 runs (20 atoms): 13 s (36 k-points, spin-polarised) and 18 s (150 k-points) on 4 vCPUs (AMD EPYC).", "revPBE relaxation (20 atoms, 36 k-points, 6 steps): 13 s on 4 vCPUs (AMD EPYC).", "revPBE single point with band energies (20 atoms, 36 k-points, bands at 97 k-points): 8 s on 16 vCPUs (AMD EPYC).", "revPBE single point with band energies (20 atoms, 36 k-points, bands at 51 k-points): 15 s on 4 vCPUs (AMD EPYC).", "Together these used 6.1 vCPU-minutes."]}}